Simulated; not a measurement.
{"property": "core-level binding energies and their shifts (XPS)", "surface": "bare Rh(111)", "species": "What this step leaves on the surface.", "step": "Dissociative adsorption, on bare Rh(111): WF₆ dissociates at its bond to F", "equation": "WF₆ → WF₅* + F*", "notation": "A star marks what is bound to the surface.", "molecules": ["WF₆, tungsten hexafluoride"], "structure_from": "r²SCAN+rVV10 in our DFT code relaxed it, after a search with a learned potential. In that functional the step's energy is -0.65 eV, where a negative one is downhill. That doesn't show that the step occurs, and the product may have lower forms.", "series": ["Core levels after a step on several surfaces: WF₆ dissociates at its bond to F, changing the surface", "Core levels after a step on bare Rh(111): MF₆ dissociates at its bond to F, changing the central atom M", "Core levels after a step on bare Rh(111): WL₆ dissociates at its bond to L, changing the ligand L", "Core levels after a step on bare Rh(111): WF₆ loses one F after another, the first as it arrives from the gas, changing the number of ligands already lost"], "slab": "The slab was cut from the bulk crystal, with 4 atomic layers. The lowest 2 are held at the bulk's places. Here its cell has 64 Rh, W and 6 F in all, on 0.99 nm², which makes 1.01 of the added species per nm².", "definition": "A binding energy is the energy that takes one electron out of that atom's core shell, with the other electrons relaxed and the nuclei held, as in the main line of an X-ray photoelectron spectrum (XPS). It counts from the Fermi level. For a shift from a gas, the clean face's work function is added. A shift is this line less the other, so that a positive one is a higher binding energy. Its initial-state part is the change in the depth of the shell's Kohn–Sham level without a hole, and its final-state part is the rest, which is negative where the hole is better screened. Satellites, multiplets and vibrations are left out.", "method": "Plane-wave PAW DFT in VASP 6.6.1, in r²SCAN, RPBE and PBEsol, all on that one structure, with a cutoff of 450 eV, real-space projectors, Gaussian smearing of 0.15 eV, a Γ-centred 3×3 mesh, and the Coulomb kernel cut off across the vacuum. The PAW files are Rh, W_sv_GW and F. Each energy is the difference of two self-consistent total energies, with and without the hole (ΔSCF). The hole is spherical and has no spin, and the rest of the core is frozen. The runs have no spin. The electron goes to the Fermi level. Our own classical correction, for a charge and its mirror image with the calculated dipole, takes out the repulsion of the hole's periodic images. Charges are Bader's, from critic2, and count the hole's own. They're only a rough guide to a shift, since a hole makes its atom's basin swell, and the border between two atoms of one element moves easily. So a species' gain of Bader electrons overstates what the hole draws from the slab, most of all where its atom is bonded to the surface. A bond here is a distance within about 0.4 Å of the sum of two covalent radii.", "scale": "The calculation gives only differences, so each functional is made to match one measured line of each element, which no shift depends on: W 4f7/2 at 31.4 eV from the Fermi level in tungsten (as given by the X-Ray Data Booklet); F 1s at 694.31 eV in HF gas (as given by Beach, 1985); Rh 3d5/2 at 307.2 eV from the Fermi level in rhodium (as given by the X-Ray Data Booklet).", "known_errors": "Our lab check was on faces of metals, clean and with atoms or small molecules. r²SCAN missed 19 measured shifts of the substrate's own top atoms by 0.07 eV on average, or 20% of their mean size (RPBE by 0.06 eV and PBEsol by 0.06 eV), and by 0.1 at most, and had the right sign in 15 of the 15 of 0.2 eV or more. It missed 34 binding energies by 0.20 eV on average, or 0.05% (RPBE by 0.26 eV and PBEsol by 0.27 eV), and by 0.7 at most. In a change of those from one species or surface to another it missed by 0.29 eV, or 23% of the changes' mean size. That met our own marks. It had no case like this one, with such a species on this sort of substrate, so these values' errors may be larger. A transition metal's own line in a compound is less sure: r²SCAN missed 6 measured shifts of Ti, Cr, Fe and Co between gases by 0.45 eV on average, or 18% (HSE06 by 0.30 eV). The scale of W is set in a metallic crystal, and carries over to other materials less well. On such scales r²SCAN's binding energies of gases were off from measurements by -0.1 to +0.1 eV for Sn, -1.2 to -0.3 eV for Ti, -1.1 to -0.3 eV for Cr, +0.3 to +0.4 eV for Fe and +0.2 to +0.9 eV for Co (at most 0.3%), and no other element was tested. A distance between such a line and another element's has that error too, and shifts between like compounds should be surer. On the molecules by which we chose the PAW files, r²SCAN's shifts differed on average from those of all-electron PySCF, whose whole core relaxes, by 0.07 eV for W (1%; 4 molecules; 0.03 eV in the final-state part alone) and 0.03 eV for F (3%; 8 molecules; 0.01 eV in the final-state part alone). No all-electron calculation has tested the frozen core of Rh. In tests on Al, Cu or Ru, a line moved by 0.02 eV on average and 0.07 at most with the holes twice as far apart, at the same coverage (6 holes, in PBEsol); by 0.01 eV on average and 0.02 at most with a finer k-mesh (6 holes, in PBEsol); by 0.04 eV on average and 0.14 at most with a cutoff of 600 eV and exact projectors (6 holes, in r²SCAN). At the top of a tall species the holes' distance moved one by 0.11 eV. No thicker slab of a metal was tested. No shift of a surface species from a free molecule was checked against measurements, and such a one also has the error of the face's vacuum level. The lines are for this coverage, and include the field of the species in the other cells. In three PBEsol tests outside metals, a quarter of the coverage moved a line by 0.14 to 0.37 eV, or 14 to 27% of the species' change to the vacuum level. A line also depends on its structure: bonds 0.02 Å shorter moved one molecule's Hf 4f by 0.22 eV.", "substrate": {"about": "Its own lines are of a hole in a supercell of 64 atoms of the bulk crystal, at the slab's calculated lattice. The scales' crystals have lattices of their own, so even a pure metal's line can differ a little from the one that sets its scale.", "binding_energy_eV": {"Rh 3d5/2": {"r²SCAN": 307.22, "RPBE": 307.22, "PBEsol": 307.22}}, "clean_face's_work_function_eV": {"r²SCAN": 5.14, "RPBE": 4.97, "PBEsol": 5.29}, "work_function_with_the_species_in_r²SCAN_eV": 6.24}, "lines": [{"line": "W 4f7/2", "atom": "W1", "which_is": "W in F5W, bonded to 5 F, and to Rh of the surface", "atoms_like_it_with_itself": 1, "bond_lengths_ang": {"F": [1.84, 1.85, 1.89, 1.95, 1.96], "surface Rh": [2.32]}, "height_over_the_clean_face's_outermost_heavy_atom_ang": 2.5, "binding_energy_eV": {"r²SCAN": 34.26, "RPBE": 34.04, "PBEsol": 33.98}, "shifts": [{"from": "free WF6's W bonded to 6 F", "eV": {"r²SCAN": -6.48, "RPBE": -6.17, "PBEsol": -5.91}, "initial-state_part_in_r²SCAN_eV": -2.3, "final-state_part_in_r²SCAN_eV": -4.18}], "in_r²SCAN": {"bader_charge_without_and_with_the_hole_e": [2.86, 2.47], "species'_gain_of_bader_electrons_with_the_hole": 1.19, "correction_for_the_hole's_images_already_included_eV": 0.0}}, {"line": "F 1s", "atom": "F2", "which_is": "F, bonded to 3 Rh of the surface", "atoms_like_it_with_itself": 1, "bond_lengths_ang": {"surface Rh": [2.21, 2.22, 2.24]}, "height_over_the_clean_face's_outermost_heavy_atom_ang": 1.6, "binding_energy_eV": {"r²SCAN": 682.61, "RPBE": 682.65, "PBEsol": 682.78}, "shifts": [{"from": "free WF6's F bonded to W", "eV": {"r²SCAN": -5.65, "RPBE": -5.51, "PBEsol": -5.27}, "initial-state_part_in_r²SCAN_eV": -1.9, "final-state_part_in_r²SCAN_eV": -3.75}], "in_r²SCAN": {"bader_charge_without_and_with_the_hole_e": [-0.62, -0.04], "species'_gain_of_bader_electrons_with_the_hole": 0.48, "correction_for_the_hole's_images_already_included_eV": -0.01}}, {"line": "F 1s", "atom": "F3", "which_is": "F in F5W, bonded to W, and to Rh of the surface", "atoms_like_it_with_itself": 2, "bond_lengths_ang": {"W": [1.96], "surface Rh": [2.26]}, "height_over_the_clean_face's_outermost_heavy_atom_ang": 2.2, "binding_energy_eV": {"r²SCAN": 684.04, "RPBE": 684.0, "PBEsol": 684.07}, "shifts": [{"from": "free WF6's F bonded to W", "eV": {"r²SCAN": -4.22, "RPBE": -4.17, "PBEsol": -3.98}, "initial-state_part_in_r²SCAN_eV": -1.34, "final-state_part_in_r²SCAN_eV": -2.88}], "in_r²SCAN": {"bader_charge_without_and_with_the_hole_e": [-0.66, -0.03], "species'_gain_of_bader_electrons_with_the_hole": 0.59, "correction_for_the_hole's_images_already_included_eV": -0.02}}, {"line": "F 1s", "atom": "F4", "which_is": "F in F5W, bonded to W", "atoms_like_it_with_itself": 1, "bond_lengths_ang": {"W": [1.89]}, "height_over_the_clean_face's_outermost_heavy_atom_ang": 4.2, "doubt": "The hole draws much of an electron from the slab, although it lies over 4 Å above the surface. That state may be weak in a spectrum, whose main line would then lie higher.", "binding_energy_eV": {"r²SCAN": 683.26, "RPBE": 683.34, "PBEsol": 683.38}, "shifts": [{"from": "free WF6's F bonded to W", "eV": {"r²SCAN": -5.0, "RPBE": -4.83, "PBEsol": -4.68}, "initial-state_part_in_r²SCAN_eV": -2.33, "final-state_part_in_r²SCAN_eV": -2.67}], "in_r²SCAN": {"bader_charge_without_and_with_the_hole_e": [-0.59, 0.02], "species'_gain_of_bader_electrons_with_the_hole": 0.83, "correction_for_the_hole's_images_already_included_eV": -0.14}}, {"line": "F 1s", "atom": "F5", "which_is": "F in F5W, bonded to W", "atoms_like_it_with_itself": 2, "bond_lengths_ang": {"W": [1.85]}, "height_over_the_clean_face's_outermost_heavy_atom_ang": 3.0, "binding_energy_eV": {"r²SCAN": 684.41, "RPBE": 684.41, "PBEsol": 684.42}, "shifts": [{"from": "free WF6's F bonded to W", "eV": {"r²SCAN": -3.85, "RPBE": -3.76, "PBEsol": -3.63}, "initial-state_part_in_r²SCAN_eV": -1.13, "final-state_part_in_r²SCAN_eV": -2.72}], "in_r²SCAN": {"bader_charge_without_and_with_the_hole_e": [-0.6, 0.02], "species'_gain_of_bader_electrons_with_the_hole": 0.71, "correction_for_the_hole's_images_already_included_eV": -0.03}}, {"line": "Rh 3d5/2", "atom": "Rh6", "which_is": "surface Rh bonded to 9 Rh, and to F of the species", "atoms_like_it_with_itself": 5, "bond_lengths_ang": {"Rh": "2.63 to 2.72", "species F": [2.24]}, "height_over_the_clean_face's_outermost_heavy_atom_ang": 0.0, "binding_energy_eV": {"r²SCAN": 306.87, "RPBE": 306.84, "PBEsol": 306.86}, "shifts": [{"from": "the substrate's own line", "eV": {"r²SCAN": -0.35, "RPBE": -0.38, "PBEsol": -0.36}, "initial-state_part_in_r²SCAN_eV": -0.38, "final-state_part_in_r²SCAN_eV": 0.03}], "in_r²SCAN": {"bader_charge_without_and_with_the_hole_e": [0.13, -0.01], "range_of_the_like_atoms'_initial-state_shifts_from_this_one_eV": [-0.08, 0.06], "correction_for_the_hole's_images_already_included_eV": 0.0}}, {"line": "Rh 3d5/2", "atom": "Rh7", "which_is": "surface Rh bonded to 9 Rh, and to W of the species", "atoms_like_it_with_itself": 1, "bond_lengths_ang": {"Rh": "2.68 to 2.83", "species W": [2.32]}, "height_over_the_clean_face's_outermost_heavy_atom_ang": 0.2, "binding_energy_eV": {"r²SCAN": 307.51, "RPBE": 307.41, "PBEsol": 307.36}, "shifts": [{"from": "the substrate's own line", "eV": {"r²SCAN": 0.29, "RPBE": 0.19, "PBEsol": 0.14}, "initial-state_part_in_r²SCAN_eV": -0.22, "final-state_part_in_r²SCAN_eV": 0.51}], "in_r²SCAN": {"bader_charge_without_and_with_the_hole_e": [-0.32, -0.41], "correction_for_the_hole's_images_already_included_eV": 0.0}}], "agreement_of_the_functionals": {"shifts_whose_sign_they_agree_on": 7, "shifts_whose_sign_they_disagree_on": 0, "their_mean_span": "0.27 eV, or 7% of the shifts' mean size"}, "clean_face's_top_atoms'_binding_energies_in_r²SCAN_eV": ["Rh bonded to 9 Rh, 0.0 Å deep: 306.79", "Rh bonded to 12 Rh, 2.2 Å deep: 307.41"], "structure": {"about": "In Å, with z along the outward normal. The atoms with lines are numbered, and the rest of the species and the slab's nearest atoms follow.", "cell_ang": [[10.714, 0.0, 0.0], [-5.357, 9.279, 0.0], [0.0, 0.0, 21.0]], "atoms": ["W1 0.00 0.00 0.00", "F2 2.33 -3.34 -0.93", "F3 0.59 1.85 -0.27", "F4 0.66 0.35 1.74", "F5 -1.67 0.62 0.50", "Rh6 2.33 -0.23 -2.48", "Rh7 -0.37 -0.23 -2.28", "F 1.89 -0.42 -0.29", "F -0.37 -1.73 0.50", "Rh 2.30 -4.90 -2.49", "Rh 3.68 -2.55 -2.50", "Rh 0.94 -2.56 -2.51", "Rh 0.97 2.12 -2.47", "Rh 3.63 0.53 -4.64", "Rh 5.01 -0.23 -2.50", "Rh 0.96 0.54 -4.65", "Rh -3.05 -0.24 -2.50", "Rh 3.66 2.09 -2.50", "Rh 2.30 -1.78 -4.67", "Rh -1.72 -2.55 -2.50", "Rh -1.73 2.09 -2.51", "Rh -0.35 -1.78 -4.63", "Rh -1.70 0.54 -4.67", "Rh -0.35 4.41 -2.52", "Rh 4.96 4.39 -2.51"]}, "run_times": ["the ground state of a slab in VASP, in PBEsol and then RPBE and then r²SCAN (71 atoms): 3,449 s on 16 vCPUs (AMD EPYC).", "a core hole of a slab in VASP, in PBEsol and then RPBE and then r²SCAN, 7 runs (71 atoms): 2,271 to 3,964 s each on 16 vCPUs (AMD EPYC, Intel Xeon)."]}